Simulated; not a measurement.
{"formula": "PuTc2Ge2C", "space_group": "P4/mmm", "property": "Bader charges", "method": {"name": "r²SCAN, with Bader's analysis of the density", "program": "our DFT code", "known_error": "In our tests on over 100 crystals, our DFT code's and VASP's mean charges of an element differed by 0.01 e in the median, and by about 0.3 e at most, in perchlorates, where our DFT code's match a calculation with all the electrons."}, "notes": ["A Bader charge is not an oxidation state: in a salt it's usually smaller, and in an alloy it also counts how the atoms share the space.", "Our own script averages the atoms' charges, and gives any maximum of the density on a bond between two like atoms of a non-metal or metalloid to those atoms.", "Electrons between the atoms, as in an electride, count as an atom's unless the density has a maximum there.", "The values leave out spin–orbit coupling.", "The remaining notes are on the crystal's structure and ground state.", "A partly filled 5f shell has several states in r²SCAN, and a calculation can end in one that is up to 0.1 eV per atom above the lowest, with another gap and another ranking of the magnetic orders. In our tests, r²SCAN's volumes for metals with moments on plutonium ran from 6% too small to 10% too large.", "The ground state's moments on plutonium are the spins alone, without the orbital moments that spin–orbit coupling brings. The real moments on plutonium, and their order, may be quite different, and in many such metals they vanish.", "DFT can miss strong correlation in the 5f bands of plutonium, so the real states at the Fermi level may be quite different.", "r²SCAN can give a metal moments that are too large, or that the real one lacks, and can choose the wrong order."], "caution": "The crystal's structure or ground state is in some doubt; see the notes after the results.", "structure": {"cell": {"a": 4.154, "c": 5.439}, "sites": [["Pu", "1a", 0, 0, 0], ["Tc", "2e", 0, 0.5, 0.5], ["Ge", "2h", 0.5, 0.5, 0.2217], ["C", "1b", 0, 0, 0.5]], "relaxed_in": "r²SCAN", "starting_structure": "a calculated one from the Alexandria database"}, "values": {"mean_charges_e": {"Pu": 1.44, "Tc": 0.28, "Ge": -0.4, "C": -1.21}, "mean_basin_volumes_Å3": {"Pu": 20.0, "Tc": 14.9, "Ge": 17.0, "C": 9.9}}, "ground_state": {"method": "r²SCAN", "program": "our DFT code", "energy_above_hull_meV_per_atom": 8, "magnetic_order": "ferromagnetic", "kind_of_order_is_decided_in_this_method": false}, "notes_on_the_results": {"notes": ["The remaining notes are on the crystal's structure and ground state.", "The magnetic order is undecided, since the lowest states are too close to rank with confidence.", "Spin–orbit coupling takes the ground state's density of states at the Fermi level from 1.06 to 0.85 per eV per atom. So large a change may come from a sharp peak, and is then unreliable."]}, "run_times": {"this_property": ["Our DFT code, r²SCAN single point with Bader charges (6 atoms, 864 k-points, spin-polarised): 68 s on 4 vCPUs (Intel Xeon)."]}}